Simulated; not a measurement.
{"material": "amorphous Ge₂₃Se₄₇Te₃₀", "nominal_atomic_percent": {"Ge": 23.0, "Se": 47.0, "Te": 30.0}, "how_its_cells_were_made": "A learned potential (a NEP) cooled 6 melts of about 100 atoms (starting temperature 1200 K) at 0.7 K/ps, under 0.3 GPa, and another, PET-MAD, annealed them. VASP, in r²SCAN+rVV10 without spin, then relaxed each glass's atoms and volume at 0 K. The melts were cooled under a load, which was chosen to bring six trial glasses near their measured densities. So fast a quench leaves more disorder than a real glass has, and the composition may really crystallise or unmix.", "cells": 6, "density": {"method": "The volume that VASP's r²SCAN+rVV10 gave after the learned potential's quench.", "known_error": "It was about 4% under the measured density in 32 chalcogenide glasses and films.", "g_per_cm3": 4.67}, "thermal_conductivity": {"method": "Calculated by the harmonic theory of Allen and Feldman, in r²SCAN+rVV10 without spin, by our plane-wave PAW DFT code. That relaxed each cell's atoms again at its volume, to 0.003 eV/Å, and found its force constants by perturbation theory, at 300 eV and Γ. They were interpolated to 4×4×4 wavevectors, with the long-ranged forces of the Born charges. A mode's diffusivity sums its couplings to the others by the heat flux, and we gave that sum's delta function a Gaussian's standard deviation of 0.34 to 0.35 meV, which is four spacings of the lower half of the modes. The modes have Bose–Einstein statistics, and the structure is frozen at every temperature. Anharmonicity, the long free paths of sound waves, any electrons' heat and a film's interfaces are left out.", "known_error": "It usually reads low, and it failed its check on changes. For about 35 chalcogenide glasses and films at room temperature, it gave a median of about 0.75 of the measured value, and 0.6 to 1.15 for eight in ten. Most bulk selenides read about 0.7, as did Ge₂Sb₂Te₅, the best-measured film, while one laboratory's films and two Te-rich glasses mostly read high. It followed the changes among bulk Ge–Ga–Se glasses, but among like tellurides it did worse than assuming none. Other temperatures are unchecked, and many such glasses soften or crystallise below 600 K.", "numerical_tests": "In tests on about ten chalcogenide cells, another k-point moved the value at 300 K by up to 4%, and the recommended 500 eV by about 1% at most. Leaving out the Born charges' forces lowered it by 2 to 6%. VASP's force constants, with our own sum, gave 7% more in one cell. Twice the atoms moved GeSe₂'s by −1 ± 3%.", "at_300_k_w_per_m_k": 0.127, "its_standard_error_over_the_cells": 0.004, "by_cell_at_300_k_w_per_m_k": {"1": 0.142, "2": 0.124, "3": 0.124, "4": 0.113, "5": 0.122, "6": 0.138}, "thermal_diffusivity_at_300_k_mm2_per_s": 0.105, "by_temperature_w_per_m_k": {"100 K": 0.117, "150 K": 0.123, "200 K": 0.125, "250 K": 0.126, "300 K": 0.127, "400 K": 0.128, "500 K": 0.128, "600 K": 0.128}}, "minimum_thermal_conductivity": {"method": "Cahill and Pohl's formula, for comparison, with the speeds of sound from Voigt's averages of VASP's r²SCAN+rVV10 elastic constants. For those a learned potential proposed how the ions follow a strain.", "known_error": "It reads high. For about 35 chalcogenides, the value at 300 K was a median 1.3 times the measured one, and 1.1 to 2.1 for eight in ten. Such cells' Young's moduli average about 14% under the measured ones, so the speeds are probably a little low.", "longitudinal_and_transverse_speeds_km_per_s": [2.12, 1.14], "at_300_k_w_per_m_k": 0.24, "at_high_temperature_w_per_m_k": 0.24}, "thermodynamics": {"method": "Our harmonic sums over the same r²SCAN+rVV10 modes of our DFT code, at constant volume.", "known_error": "They weren't checked against measurements. They leave out anharmonicity, expansion, the glass transition and the configurational entropy.", "heat_capacity_j_per_g_k": {"100 K": 0.195, "150 K": 0.229, "200 K": 0.245, "250 K": 0.253, "300 K": 0.258, "400 K": 0.264, "500 K": 0.266, "600 K": 0.268}, "vibrational_entropy_at_300_k_j_per_k_and_mole_of_atoms": 43.5, "zero_point_energy_mev_per_atom": 24.9}, "vibrations": {"method": "Our sums over the same harmonic r²SCAN+rVV10 modes and Allen–Feldman diffusivities of our DFT code, with the cells pooled. A participation ratio is 1 where all atoms share a mode's energy equally.", "known_error": "They weren't checked against measurements. In four cells of various glasses, VASP's wavenumbers agreed within about 5 cm⁻¹ (root mean square). So small a cell describes the lowest band poorly, and overstates a localised mode's participation ratio.", "columns": ["per cent of the modes", "their mean diffusivity in mm²/s", "per cent of the conductivity at 300 K", "their mean participation ratio at Γ", "per cent of the infrared intensity at Γ, by the Born charges of every cell"], "by_wavenumber_per_cm": {"0 to 20": [3.3, 0.414, 13.4, 0.34, 0.2], "20 to 40": [10.3, 0.254, 26.1, 0.42, 1.2], "40 to 60": [11.9, 0.184, 21.7, 0.43, 2.1], "60 to 80": [12.4, 0.138, 16.9, 0.44, 3.5], "80 to 100": [10.5, 0.096, 9.8, 0.4, 4.7], "100 to 120": [7.0, 0.06, 4.1, 0.29, 4.7], "120 to 140": [4.0, 0.028, 1.1, 0.17, 3.2], "140 to 160": [3.5, 0.014, 0.5, 0.1, 2.9], "160 to 180": [4.9, 0.012, 0.6, 0.1, 3.2], "180 to 200": [5.0, 0.013, 0.6, 0.1, 4.3], "200 to 220": [4.4, 0.01, 0.4, 0.07, 5.0], "220 to 240": [4.2, 0.009, 0.4, 0.07, 10.4], "240 to 260": [5.3, 0.037, 1.7, 0.15, 25.4], "260 to 280": [5.5, 0.034, 1.6, 0.14, 14.4], "280 to 300": [4.7, 0.018, 0.7, 0.12, 8.8], "300 to 320": [2.6, 0.016, 0.3, 0.09, 5.6], "320 to 340": [0.3, 0.001, 0.0, 0.03, 0.4]}}, "dielectric_response": {"method": "Perturbation theory in r²SCAN+rVV10 by our DFT code, on one shifted k-point, with the ions' part from the harmonic modes at Γ. One soft mode can dominate that part in a cell, so these are medians over every cell.", "known_error": "These weren't checked against measurements, and defect levels in a quenched cell's gap can inflate them. In 99 chalcogenide cells the electronic constant was a median 6% above that of a method in VASP, and the static one 9%. In cells 1, 3 and 5, the program warned that the k-points may be too few for this response.", "electronic_dielectric_constant": 8.5, "static_dielectric_constant": 12.8, "mean_born_charges_e": {"Ge": 2.46, "Se": -1.3, "Te": 0.17}}, "run_times": ["r²SCAN+rVV10 relaxation, perturbation theory with a field and Allen–Feldman sums in our DFT code, 6 runs (100 atoms): 1,258 to 3,204 s each on 16 vCPUs (AMD EPYC)."]}